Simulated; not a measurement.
{"formula": "Cu7Ag2Au2", "space_group": "P-1", "property": "electric field gradients and quadrupole couplings", "method": {"name": "r²SCAN", "program": "dft", "known_error": "These runs use's own PAW data, which differ from the ground state's."}, "notes": ["The gradients are for atoms at rest. Vzz is the tensor's principal value of largest size. A coupling is the size of eQVzz/h, for the isotope's tabulated quadrupole moment Q (Stone, IAEA, INDC(NDS)-0833, 2021). A site's number counts its element's sites in the structure's order.", "Spin–orbit coupling is left out, which can move the gradients at and beside Au. In our tests it moved some heavy elements' by next to nothing, and Bi's in Bi₂Se₃ by over half."], "caution": "Some of these results are doubtful; see the notes after them.", "structure": {"cell": {"a": 4.5, "b": 4.547, "c": 7.792, "alpha": 90.45, "beta": 94.51, "gamma": 102.98}, "sites": [["Cu", "1a", 0, 0, 0], ["Cu", "2i", 0.1172, 0.7761, 0.5207], ["Cu", "2i", 0.4172, 0.3064, 0.6099], ["Cu", "2i", 0.478, 0.7441, 0.0592], ["Ag", "2i", 0.0443, 0.4818, 0.8126], ["Au", "2i", 0.3606, 0.1441, 0.2748]], "relaxed_in": "r²SCAN", "starting_structure": "a calculated one from the Alexandria database"}, "values": {"sites": {"Cu1": {"Vzz_1e21_V_per_m2": -2.48, "asymmetry": 0.76, "isotope": "63Cu", "quadrupole_coupling_size_MHz": 13.2, "highest_NQR_line_MHz": 7.2}, "Cu2": {"Vzz_1e21_V_per_m2": 1.12, "asymmetry": 0.26, "isotope": "63Cu", "quadrupole_coupling_size_MHz": 5.95, "highest_NQR_line_MHz": 3.01}, "Cu3": {"Vzz_1e21_V_per_m2": 1.43, "asymmetry": 0.74, "isotope": "63Cu", "quadrupole_coupling_size_MHz": 7.63, "highest_NQR_line_MHz": 4.15}, "Cu4": {"Vzz_1e21_V_per_m2": -1.35, "asymmetry": 0.97, "isotope": "63Cu", "quadrupole_coupling_size_MHz": 7.2, "highest_NQR_line_MHz": 4.13}, "Ag": {"Vzz_1e21_V_per_m2": 2.16, "asymmetry": 0.51}, "Au": {"Vzz_1e21_V_per_m2": -11.1, "asymmetry": 0.67, "Vzz_axis": "towards a neighbouring Cu", "isotope": "197Au", "quadrupole_coupling_size_MHz": 147, "highest_NQR_line_MHz": 79.0}}}, "ground_state": {"method": "r²SCAN", "program": "dft", "energy_above_hull_meV_per_atom": 116, "magnetic_order": "none"}, "notes_on_the_results": {"notes": ["By Löwdin's projections in the DFT code, Au's d orbitals hold 9.76 electrons, and dxy + dx²−y² − (dxz + dyz)/2 − dz² is +0.02, with z along the axis of Vzz. These counts move charge from anions to cations, so they compare only between sites with like neighbours, and to about 0.03 electron. A positive imbalance makes Vzz more positive, but uneven p orbitals, which aren't counted, often outweigh it.", "The gradient at Au is less sure than the known error says. Those of linear gold(I) were 11 to 38% too small, and those of square-planar gold(III) up to 1.9 mm/s off, most of all where the measured one is near zero.", "At Cu1, Cu2, Cu3, Cu4 and Ag, a coarser mesh of k-points may change the gradient by up to a quarter, or by 0.04 × 10²¹ V/m² where it is small.", "Where the asymmetry is near 1, Vzz's sign and axis say little."]}, "run_times": {"this_property": ["r²SCAN single point with electric field gradients (11 atoms, 1,200 k-points): 32 s on 16 vCPUs (AMD EPYC).", "r²SCAN single point with electric field gradients on a coarser k-mesh as a check (11 atoms, 616 k-points): 20 s on 16 vCPUs (Intel Xeon).", "r²SCAN single point (11 atoms, 616 k-points): 61 s on 16 vCPUs (Intel Xeon).", "Together these used 30 vCPU-minutes."]}}